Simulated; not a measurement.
{"formula": "CuBr2", "space_group": "C2/m", "property": "electric field gradients and quadrupole couplings", "method": {"name": "r²SCAN+U+rVV10 (U = 3 eV on Cu)", "program": "dft", "known_error": "In our tests on 74 crystals, none a known magnet or with a U, 83 quadrupole couplings lay typically 10% from the measured ones, but small ones can be far off, and in four salts with nearly degenerate d orbitals Fe's Mössbauer splittings were mostly 1.6 to 3 times too large."}, "notes": ["The gradients are for atoms at rest. Vzz is the tensor's principal value of largest size. A coupling is the size of eQVzz/h, for the isotope's tabulated quadrupole moment Q (Stone, IAEA, INDC(NDS)-0833, 2021).", "The remaining notes are on the crystal's structure and ground state.", "A non-collinear magnetic order, of which none was calculated, may be lower.", "In our tests on five chlorides and bromides, the gap in r²SCAN with a U was up to 1.5 eV too narrow.", "r²SCAN+U+rVV10 can choose the wrong magnetic order, or give one to a crystal that really has none."], "caution": "The crystal's structure or ground state is in some doubt; see the notes after the results.", "structure": {"cell": {"a": 7.066, "b": 3.479, "c": 6.967, "beta": 118.8}, "sites": [["Cu", "2a", 0, 0, 0], ["Br", "4i", 0.269, 0, 0.7595]], "relaxed_in": "r²SCAN+U+rVV10 (U = 3 eV on Cu)", "starting_structure": "a measured one from the Crystallography Open Database"}, "values": {"sites": {"Cu": {"Vzz_1e21_V_per_m2": -9.87, "asymmetry": 0.02, "Vzz_axis": "at 90° to its shortest bond (to Br)", "isotope": "63Cu", "quadrupole_coupling_size_MHz": 52.5, "highest_NQR_line_MHz": 26.3}, "Br": {"Vzz_1e21_V_per_m2": -25.6, "asymmetry": 0.22, "isotope": "79Br", "quadrupole_coupling_size_MHz": 191, "highest_NQR_line_MHz": 96.5}}}, "ground_state": {"method": "r²SCAN+U+rVV10", "program": "dft", "energy_above_hull_meV_per_atom": 0, "magnetic_order": "antiferromagnetic"}, "notes_on_the_results": {"notes": ["By Löwdin's projections, Cu's d orbitals hold 9.54 electrons, and dxy + dx²−y² − (dxz + dyz)/2 − dz² is −0.42, with z along the axis of Vzz. These counts move charge from anions to cations, so they compare only between sites with like neighbours, and to about 0.03 electron. A positive imbalance makes Vzz more positive, but uneven p orbitals, which aren't counted, often outweigh it.", "The gradients are those of the magnetic state, whose order, uneven filling of the orbitals or slight distortion can give a site a gradient or an asymmetry that the structure's symmetry forbids. Where it makes a site's atoms differ, the largest is given. Vzz runs from −25.6 to −24.4 at Br. An NQR line leaves out the hyperfine field of that order, which would split it.", "The remaining notes are on the crystal's structure and ground state.", "Learned potentials relaxed some other structures of this formula and put them higher, and DFT didn't calculate them, so one may still be lower.", "In its magnetic order, a distortion strains the crystal by up to 0.2% and shifts atoms by up to 0.01 Å, which is averaged out in the structure that is given.", "The electrons with a U may settle in several states, and this is the lowest that a search found in this cell."]}, "run_times": {"this_property": ["r²SCAN+U+rVV10 single point with electric field gradients (12 atoms, 200 k-points, spin-polarised): 34 s on 16 vCPUs (AMD EPYC).", "r²SCAN+U+rVV10 single point (12 atoms, 200 k-points, spin-polarised): 41 s on 16 vCPUs (AMD EPYC).", "Together these used 20 vCPU-minutes."]}}